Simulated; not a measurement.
{"fragment": "H", "formula": "H", "covered_by": "NH*, 14 in the cell, or 12.6 a nm²", "face": "Mo(321)", "about": "Part of a network of reactions for the thermal atomic layer deposition of Mo on itself. The slab was cut from the crystal at rev-vdW-DF2's lattice (a = 3.149 Å), and is 8.2 Å thick, with its lowest 45% of atoms held. It has narrow (110) terraces, between close-packed steps. In rev-vdW-DF2's tests of this slab with Cl, CO and an adatom, a finer k-mesh than the energies' moved an energy of adsorption by up to 0.02 eV (0.9%), a wider cell (where the site was the same) by 0.010 eV (0.5%), and more held layers by 0.007 eV (0.4%), where the percentages are of those energies' mean size.", "method": "Plane-wave PAW DFT in our DFT code. rev-vdW-DF2 made the structures and vibrations, from starts that learned potentials proposed, and r²SCAN+rVV10, optB88-vdW and RPBE are single points on those structures. optB88-vdW is close kin to rev-vdW-DF2, so their agreement shows little. RPBE has no dispersion, so it binds large fragments too weakly, to the slab and to each other. A star marks what is adsorbed. Energies are electronic, with no zero-point energy unless they say so. PET-MAD ran with D3 dispersion. The slab is Mo66, with its lowest 30 atoms held, in a cell of 1.11 nm² by 25 Å, with a dipole correction. Its k-mesh is 2×2 shifted for structures and 3×3 for energies, which are extrapolated from a Gaussian smearing of 0.2 eV. Each energy had a search for lower electronic states. rev-vdW-DF2's also tested for a magnet, and the other methods have spin only where it found one. In a bond or a structure the slab's atoms are marked (s) and the layer's (l), and z is from the slab's highest atom under the layer alone. Atoms count as bonded within 1.22 times the sum of their covalent radii plus 0.1 Å, and hollows of different stacking aren't told apart. Wavenumbers are with the slab held still, so by the reduced mass the stretch of a bond to one of its atoms is too low, by up to about half where that atom is much the lighter. The layer is held still too, so the stretch of a heavy atom's bond to one of its light atoms can be several times too low. The layer's copies are spectators, and whatever the equation names is added to them. Every structure has that same count, which stay whole on the slab but are arranged anew, and its energy is taken against the layer alone, as its own search arranged it, which needn't be the lowest way. What is added can squeeze the spectators into the rest of a small cell, which can cost more than on a wide face at this coverage. Only a metal atom that is added, bare or in a complex, may bond to spectators, and not if one of its ligands is their like. Any other bond to one counts as another species, and so as another step. Whether such a layer would form, or last at a process's temperature, isn't tested here.", "the_layer_alone_in_rev-vdW-DF2": {"copies_by_their_bonds": {"N to 3 Mo": 6, "N to 4 Mo": 6, "N to 2 Mo": 2}}, "known_errors": ["Against 9 binding energies of H, O and small molecules on Ru, Rh and Ir, derived from measurements, the mean absolute error was 0.33 eV (29% of the mean size) in rev-vdW-DF2, 0.49 (43%) in r²SCAN+rVV10, 0.33 (29%) in optB88-vdW and 0.29 (25%) in RPBE. In rev-vdW-DF2, all of them were too strong. RPBE's error is mostly that of NH₃ and two alkanes, which it binds too weakly or not at all. In rev-vdW-DF2, 7 differences between them of over 0.2 eV (0.61 on average) were 25% off, and 100% had the right sign. So rev-vdW-DF2 missed our pass mark (0.2 eV and 25%, with differences under 50% off and 85% right in sign). Trends between faces are barely tested. No measured case had a halogen, a precursor or a large ligand, or was on Mo or a compound.", "That check is of clean faces. Among spectators only two values were checked, water's binding among O on Ru and CO's barrier to burning among O on Rh (with 0.44 of a layer, against the measured 0.5), and the mean absolute error was 0.18 eV (20% of the mean size) in rev-vdW-DF2, 0.33 (37%) in r²SCAN+rVV10, 0.18 (21%) in optB88-vdW and 0.27 (30%) in RPBE. These are too few for a pass.", "A lower arrangement may exist. A fragment that is no step's reactant has seldom had such a start.", "Of 161 random states and tops on covered faces, a search twice as long from another seed found one lower by over 0.1 eV for 29 (18%), by 1.12 eV at most, and only a higher one for 25. It found one for 1 of the 2 that had none.", "In 14 random cases with no spin in the narrower cells, VASP's r²SCAN+rVV10 gave the saddles' heights over their two ends within 0.008 eV of this program's on average (1.0% of their mean size), and 0.04 eV at worst."], "search": "The learned potential PET-MAD relaxed 68 starts, and then 32 changes to the lowest. Some were set aside, as a spectator broke up (7 starts); two spectators came within bonding distance (1 start). Another learned potential relaxed the lowest again. DFT relaxed 2 of the proposed structures.", "reaction": "0.5 H2(g) → H*", "its_energy_eV": {"covered": {"rev-vdW-DF2": -0.68, "r²SCAN+rVV10": -0.79, "optB88-vdW": -0.65, "RPBE": -0.54, "range": "0.25 eV, 38% of their mean size (0.14 eV without RPBE)", "signs": "agree"}, "clean": {"rev-vdW-DF2": -0.77, "r²SCAN+rVV10": -0.9, "optB88-vdW": -0.75, "RPBE": -0.69}}, "rise_from_the_clean_face_eV": {"rev-vdW-DF2": 0.08, "r²SCAN+rVV10": 0.11, "optB88-vdW": 0.11, "RPBE": 0.15, "range": "0.07 eV, 62% of their mean size (0.03 eV without RPBE)", "signs": "agree"}, "in_rev-vdW-DF2": {"bonded": "H to 2 Mo", "bonded_on_the_clean_face": "H to 2 Mo", "bonds_to_the_slab_Å": {"H1–Mo(s)": [1.85, 1.93]}, "bader_charge_e": -0.39, "work_function_eV": {"the_layer_alone": 3.3, "with_it": 3.27}, "wavenumbers_cm-1": "679 1103 1335", "to_the_nearest_spectators_Å": ["H1–N(l) 2.58", "H1–N(l) 2.75", "H1–N(l) 2.79"], "structure_Å": "H1 0.00 0.00 1.25; Mo(s) -1.21 0.78 -0.03; Mo(s) 0.80 -1.09 -0.02; N(l) -0.65 -2.41 0.59; N(l) 2.07 -1.80 1.39; N(l) -2.64 -0.57 0.58"}, "run_times": ["a search for a fragment's layers with the learned potential PET-MAD (114 atoms): 2,376 s on 16 vCPUs (AMD EPYC).", "anneals by molecular dynamics, and relaxations with a learned potential, and not DFT (94 atoms): 99 s on one shared H100.", "relaxations with a learned potential, and not DFT, 2 runs (94 to 95 atoms): 1 s each on one shared H100.", "rev-vdW-DF2 relaxation of a slab in our DFT code, 6 runs (94 to 95 atoms): 73 to 235 s each on 16 vCPUs (AMD EPYC, Intel Xeon).", "rev-vdW-DF2 single point on a slab in our DFT code, with a search for lower electronic states, 3 runs (94 to 95 atoms): 27 to 729 s each on 16 vCPUs (AMD EPYC, Intel Xeon).", "a search for a fragment's poses with the learned potential PET-MAD (67 atoms): 62 s on 16 vCPUs (AMD EPYC).", "a search for a fragment's poses among spectators with the learned potential PET-MAD (95 atoms): 571 s on 16 vCPUs (Intel Xeon).", "r²SCAN+rVV10 single point on a slab in our DFT code, with a search for lower electronic states, 2 runs (94 to 95 atoms): 142 to 250 s each on 16 vCPUs (AMD EPYC).", "optB88-vdW single point on a slab in our DFT code, with a search for lower electronic states, 2 runs (94 to 95 atoms): 75 to 110 s each on 16 vCPUs (AMD EPYC, Intel Xeon).", "RPBE single point on a slab in our DFT code, with a search for lower electronic states, 2 runs (94 to 95 atoms): 61 to 100 s each on 16 vCPUs (AMD EPYC, Intel Xeon).", "rev-vdW-DF2 force constants of an adsorbate by finite differences in our DFT code (95 atoms): 84 s on 16 vCPUs (AMD EPYC)."]}